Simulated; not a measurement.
{"formula": "Ag2CdGeS4", "space_group": "I-42m", "property": "shifts of the vibrations at Γ with pressure", "method": {"name": "harmonic modes at Γ, from force constants by perturbation theory in r²SCAN, in cells with 2% less and more volume, with the shape and atoms relaxed", "program": "The DFT code, with our own scripts for the modes and their slopes", "known_error": "In our tests on 14 insulators without moments, half of 62 measured slopes, all under 10 cm⁻¹ per GPa, were met within 0.4, and nine in ten within 1.1."}, "notes": ["A Grüneisen parameter is −d ln ν/d ln V, and a slope is that times the frequency over the bulk modulus, both at zero pressure and 0 K.", "Under 50 cm⁻¹ neither a Grüneisen parameter nor a slope counts as a value, since a small error in the forces can change them much.", "In our tests, two codes' Grüneisen parameters differed by up to 0.15 for lines above 170 cm⁻¹, and mostly by up to 0.4 for those from 90 to 150, and none under 90 was compared. For a line near 90 cm⁻¹ that pressure softens fast, they were −5.9 and −4.4.", "Polar modes are taken at their transverse frequencies.", "The remaining notes are on the crystal's structure and ground state.", "r²SCAN puts Cu's and Ag's filled d levels too high, so such a compound's gap is typically 0.6 to 1.1 eV too narrow, and can close."], "values": {"highest_mode_slope_cm-1_per_GPa": 7.8, "highest_mode_gruneisen_parameter": 1.3, "least_gruneisen_parameter_of_modes_from_50_cm-1": 0.0, "modes": [{"frequency_cm-1": 35, "symmetry": "E", "allowed_in": "Raman and infrared", "gruneisen_parameter": null, "slope_cm-1_per_GPa": null, "kinetic_energy_and_motion": "Ag 47%, Cd 38%"}, {"frequency_cm-1": 49, "symmetry": "B1", "allowed_in": "Raman", "gruneisen_parameter": null, "slope_cm-1_per_GPa": null, "kinetic_energy_and_motion": "Ag 91%"}, {"frequency_cm-1": 60, "symmetry": "E", "allowed_in": "Raman and infrared", "gruneisen_parameter": 1.1, "slope_cm-1_per_GPa": 1.1, "kinetic_energy_and_motion": "Ag 85%"}, {"frequency_cm-1": 75, "symmetry": "B2", "allowed_in": "Raman and infrared", "gruneisen_parameter": 0.0, "slope_cm-1_per_GPa": 0.0, "kinetic_energy_and_motion": "Cd 68%, Ge 16%"}, {"frequency_cm-1": 136, "symmetry": "B2", "allowed_in": "Raman and infrared", "gruneisen_parameter": 2.3, "slope_cm-1_per_GPa": 5.0, "kinetic_energy_and_motion": "Ag 50%, Ge 28%, S 21%; stretches Ag–S"}, {"frequency_cm-1": 139, "symmetry": "E", "allowed_in": "Raman and infrared", "gruneisen_parameter": 1.8, "slope_cm-1_per_GPa": 4.0, "kinetic_energy_and_motion": "Cd 30%, Ge 28%, S 25%"}, {"frequency_cm-1": 215, "symmetry": "E", "allowed_in": "Raman and infrared", "gruneisen_parameter": 1.41, "slope_cm-1_per_GPa": 4.9, "kinetic_energy_and_motion": "S 75%, Ge 16%; bends GeS₄ groups"}, {"frequency_cm-1": 229, "symmetry": "A2", "allowed_in": "neither Raman nor infrared", "gruneisen_parameter": 1.83, "slope_cm-1_per_GPa": 6.8, "kinetic_energy_and_motion": "S 100%; turns GeS₄ groups"}, {"frequency_cm-1": 247, "symmetry": "E", "allowed_in": "Raman and infrared", "gruneisen_parameter": 1.75, "slope_cm-1_per_GPa": 7.0, "kinetic_energy_and_motion": "S 87%; turns GeS₄ groups"}, {"frequency_cm-1": 271, "symmetry": "B2", "allowed_in": "Raman and infrared", "gruneisen_parameter": 1.12, "slope_cm-1_per_GPa": 4.9, "kinetic_energy_and_motion": "S 80%; bends GeS₄ groups"}, {"frequency_cm-1": 271, "symmetry": "B1", "allowed_in": "Raman", "gruneisen_parameter": 1.63, "slope_cm-1_per_GPa": 7.2, "kinetic_energy_and_motion": "S 91%; bends GeS₄ groups"}, {"frequency_cm-1": 275, "symmetry": "A1", "allowed_in": "Raman", "gruneisen_parameter": 1.29, "slope_cm-1_per_GPa": 5.8, "kinetic_energy_and_motion": "S 100%; bends GeS₄ groups"}, {"frequency_cm-1": 349, "symmetry": "A1", "allowed_in": "Raman", "gruneisen_parameter": 1.16, "slope_cm-1_per_GPa": 6.5, "kinetic_energy_and_motion": "S 100%; stretches Ge–S symmetrically"}, {"frequency_cm-1": 354, "symmetry": "E", "allowed_in": "Raman and infrared", "gruneisen_parameter": 1.32, "slope_cm-1_per_GPa": 7.6, "kinetic_energy_and_motion": "S 71%, Ge 29%; stretches Ge–S antisymmetrically"}, {"frequency_cm-1": 372, "symmetry": "B2", "allowed_in": "Raman and infrared", "gruneisen_parameter": 1.3, "slope_cm-1_per_GPa": 7.8, "kinetic_energy_and_motion": "S 67%, Ge 33%; stretches Ge–S antisymmetrically"}], "bulk_modulus_GPa": 62, "percent_change_of_axes_for_1_percent_of_volume": {"a": 0.34, "c": 0.33}}, "structure": {"cell": {"a": 5.607, "c": 11.712}, "sites": [["Ag", "4d", 0, 0.5, 0.25], ["Cd", "2a", 0, 0, 0], ["Ge", "2b", 0, 0, 0.5], ["S", "8i", 0.2248, 0.2248, 0.3848]], "relaxed_in": "r²SCAN", "starting_structure": "a calculated one from the Alexandria database"}, "ground_state": {"method": "r²SCAN", "program": "dft", "energy_above_hull_meV_per_atom": 15, "magnetic_order": "none"}, "notes_on_the_results": {"notes": ["A separate calculation of its harmonic spectrum, by frozen waves, found no imaginary mode at its own wavevectors.", "The remaining notes are on the crystal's structure and ground state.", "The crystal lies 15 meV per atom above another structure of this formula, one from the Materials Project in space group Pna2_1."]}, "run_times": {"this_property": ["r²SCAN relaxation in a fixed cell, 5 runs (8 atoms, 200 k-points): from 11 s (1 step) to 26 s (3 steps) on 4 vCPUs (AMD EPYC), summing to 83 s.", "r²SCAN DFPT Γ-point phonons with their ground state, 4 runs (8 atoms): from 18 s (147 k-points) to 2.5 min (600 k-points) on 16 vCPUs, summing to 5.9 min.", "Together these used 99 vCPU-minutes."]}}